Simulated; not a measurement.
{"formula": "VS", "space_group": "Cmcm", "property": "electric field gradients and quadrupole couplings", "method": {"name": "r²SCAN", "program": "dft", "known_error": "In our tests on 74 crystals, none a known magnet or with a U, 83 quadrupole couplings lay typically 10% from the measured ones, but small ones can be far off, and in four salts with nearly degenerate d orbitals Fe's Mössbauer splittings were mostly 1.6 to 3 times too large."}, "notes": ["The gradients are for atoms at rest. Vzz is the tensor's principal value of largest size. A coupling is the size of eQVzz/h, for the isotope's tabulated quadrupole moment Q (Stone, IAEA, INDC(NDS)-0833, 2021).", "The gradients are those of the magnetic state, whose order, uneven filling of the orbitals or slight distortion can give a site a gradient or an asymmetry that the structure's symmetry forbids. Where it makes a site's atoms differ, the largest is given. An NQR line leaves out the hyperfine field of that order, which would split it.", "The remaining notes are on the crystal's structure and ground state.", "The crystal's structure is within 0.1 Å of space group P6_3/mmc.", "r²SCAN can choose the wrong magnetic order, or give one to a crystal that really has none."], "caution": "The crystal's structure or ground state is in some doubt; see the notes after the results.", "structure": {"cell": {"a": 3.483, "b": 6.154, "c": 5.848}, "sites": [["V", "4a", 0, 0, 0], ["S", "4c", 0, 0.3296, 0.25]], "relaxed_in": "r²SCAN", "starting_structure": "a measured one from the Crystallography Open Database"}, "values": {"sites": {"V": {"Vzz_1e21_V_per_m2": -1.24, "asymmetry": 0.22, "Vzz_axis": "at 50° to its shortest bond (to S)", "isotope": "51V", "quadrupole_coupling_size_MHz": 1.55, "highest_NQR_line_MHz": 0.331}, "S": {"Vzz_1e21_V_per_m2": 0.71, "asymmetry": 0.7, "isotope": "33S", "quadrupole_coupling_size_MHz": 1.19, "highest_NQR_line_MHz": 0.643}}}, "ground_state": {"method": "r²SCAN", "program": "dft", "energy_above_hull_meV_per_atom": 0, "magnetic_order": "antiferromagnetic"}, "notes_on_the_results": {"notes": ["By Löwdin's projections, V's d orbitals hold 3.85 electrons, and dxy + dx²−y² − (dxz + dyz)/2 − dz² is −0.02, with z along the axis of Vzz. These counts move charge from anions to cations, so they compare only between sites with like neighbours, and to about 0.03 electron. A positive imbalance makes Vzz more positive, but uneven p orbitals, which aren't counted, often outweigh it.", "The remaining notes are on the crystal's structure and ground state.", "Its volume ends 11% larger than in the measured structure from which it began, which is beyond the usual error.", "The crystal's relaxation began in space group Pnma with 8 atoms in the primitive cell, and ended within 0.03 Å of the higher symmetry of space group Cmcm.", "In its magnetic order, a distortion shifts atoms by up to 0.09 Å, which is averaged out in the structure that is given.", "Without a U, the gap in r²SCAN of a compound with moments on an open d shell can be several times too narrow."]}, "run_times": {"this_property": ["r²SCAN single point with electric field gradients (16 atoms, 160 k-points, spin-polarised): 13 s on 16 vCPUs (AMD EPYC).", "r²SCAN single point (16 atoms, 160 k-points, spin-polarised): 22 s on 16 vCPUs (AMD EPYC).", "Together these used 9.3 vCPU-minutes."]}}